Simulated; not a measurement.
{"formula": "C12H22N4", "space_group": "P-1", "property": "relaxed structure and formation energy", "method": {"name": "r²SCAN+rVV10", "program": "dft", "known_error": "On molecular and organic crystals with hydrogen in our tests, none with a Hubbard U, it put 14 formation energies 0.1 eV per atom below their measured enthalpies, and made volumes 5% too small, on average. Its competing phases and elements may have used any of our builds. Put on one zero, their energies agreed within 0.13 meV per atom in nine of ten, but about one magnetic run in fifty ended in another state."}, "notes": ["The hull is built from a list of measured and predicted phases of these elements, in the same method. Most of those were relaxed by a learned potential and then loosely by DFT, which in a few left the potential's cell as it was.", "The formation energy leaves out zero-point energy, which matters with so much hydrogen, and in our tests those of compounds rich in N–H bonds lay 0.06 to 0.19 eV per atom below their measured enthalpies.", "The cohesive energy is relative to free atoms, and not to free molecules.", "An organic compound can lie far above the hull and still keep, since its bonds change only over high barriers.", "The groups are judged by their atoms' distances, and leave out bonds to metals.", "A label such as C1 counts that element's sites, in the structure's order.", "The formation energy is relative to graphite, H₂ molecules and N₂ molecules.", "Our list of phases has no other structure of this formula, so none was compared.", "In a crystal of molecules, the gap in r²SCAN+rVV10 was typically 35 to 45% narrower than by G₀W₀ in our tests."], "structure": {"cell": {"a": 5.226, "b": 5.84, "c": 10.442, "alpha": 88.94, "beta": 79.4, "gamma": 66.47}, "sites": [["C", "2i", 0.0795, 0.2508, 0.3014], ["C", "2i", 0.1324, 0.2646, 0.1525], ["C", "2i", 0.2089, 0.5584, 0.6291], ["C", "2i", 0.2214, 0.2009, 0.7769], ["C", "2i", 0.2477, 0.2858, 0.6379], ["C", "2i", 0.2289, 0.4648, 0.1044], ["H", "2i", 0.0647, 0.7065, 0.8815], ["H", "2i", 0.0936, 0.2528, 0.5907], ["H", "2i", 0.0933, 0.0625, 0.3234], ["H", "2i", 0.1409, 0.8273, 0.1034], ["H", "2i", 0.2442, 0.5993, 0.5263], ["H", "2i", 0.2497, 0.2732, 0.3405], ["H", "2i", 0.2992, -0.0028, 0.7748], ["H", "2i", 0.2976, 0.09, 0.1046], ["H", "2i", 0.3561, 0.2525, 0.8294], ["H", "2i", 0.3758, 0.5822, 0.6708], ["H", "2i", 0.4596, 0.1666, 0.5835], ["N", "2i", 0.0692, 0.7047, 0.1499], ["N", "2i", 0.4689, 0.3976, 0.0206]], "relaxed_in": "r²SCAN+rVV10", "before_relaxation": {"source": "a measured one from the Crystallography Open Database", "space_group": "P-1", "cell": {"a": 5.41, "b": 6, "c": 10.8, "alpha": 87.16, "beta": 77.21, "gamma": 66.84}, "sites": [["C", "2i", 0.0812, 0.2576, 0.2987], ["C", "2i", 0.137, 0.2702, 0.1536], ["C", "2i", 0.1952, 0.5568, 0.6325], ["C", "2i", 0.2051, 0.2122, 0.7829], ["C", "2i", 0.2314, 0.293, 0.6469], ["C", "2i", 0.2333, 0.4644, 0.1022], ["H", "2i", 0.031, 0.708, 0.873], ["H", "2i", 0.089, 0.264, 0.611], ["H", "2i", 0.095, 0.092, 0.319], ["H", "2i", 0.135, 0.794, 0.107], ["H", "2i", 0.22, 0.596, 0.539], ["H", "2i", 0.227, 0.276, 0.33], ["H", "2i", 0.269, 0.032, 0.783], ["H", "2i", 0.282, 0.113, 0.116], ["H", "2i", 0.324, 0.262, 0.824], ["H", "2i", 0.338, 0.585, 0.667], ["H", "2i", 0.416, 0.186, 0.602], ["N", "2i", 0.0758, 0.6976, 0.1432], ["N", "2i", 0.4689, 0.3985, 0.0217]]}}, "values": {"formation_energy_eV_per_atom": -0.117, "energy_above_hull_meV_per_atom": 122, "cohesive_energy_eV_per_atom": 4.41, "band_gap_eV": 3.29, "gap_is_direct": true, "least_direct_gap_eV": 3.29, "density_g_per_cm3": 1.29, "volume_Å3_per_atom": 7.54, "magnetic_order": "none", "covalent_groups_of_non_metals_per_formula_unit": {"C12H22N4": 1}, "dimensions_of_bonding": 0, "is_polar": false, "nearest_neighbours_Å": {"H–N": 1.01, "C–H": 1.09, "C–N": 1.31}, "neighbours": {"C1, C2, C3 and C5": "2 H at 1.09 to 1.10 Å (106 to 108° apart) and 2 C at 1.49 to 1.53 Å (C–C–C 114 to 115°)", "C4": "2 H at 1.09 and 1.10 Å (107° apart), 1 N at 1.45 Å and 1 C at 1.53 Å (N–C–C 114°)", "C6": "2 N at 1.31 and 1.35 Å (123° apart) and 1 C at 1.49 Å", "H1, H2, H3, H5, H6, H7, H8, H9, H10 and H11": "1 C at 1.09 to 1.10 Å", "H4": "1 N at 1.01 Å, with 1 N to the side at 2.12 Å (N–H···N 105°)", "N1": "1 H at 1.01 Å and 2 C at 1.35 and 1.45 Å (C–N–C 126°)", "N2": "1 C at 1.31 Å and 1 N at 1.40 Å (C–N–N 112°)"}, "lowest_mixture_of_other_formulas": [{"formula": "NH3", "space_group": "P2_13", "share_of_atoms": 0.421, "formation_energy_eV_per_atom": -0.365, "structure_is_from": "the Materials Project"}, {"formula": "CH4", "space_group": "I-43m", "share_of_atoms": 0.329, "formation_energy_eV_per_atom": -0.258, "structure_is_from": "the Materials Project"}, {"formula": "C", "share_of_atoms": 0.25}], "energy_above_that_mixture_meV_per_atom": 122}, "measured": ["Measured at an unlisted temperature: a = 5.410 Å, b = 6.000 Å, c = 10.800 Å, α = 87.16°, β = 77.21° and γ = 66.84° (Small, Acta Crystallographica C, 1991; COD 2000198). The relaxed volume is 8.7% smaller. In the measured cell, the relaxed fractional coordinates put every atom but H within 0.12 Å of its measured place, and every H within 0.27 Å. A measured place of H is often rough, above all where it was found with X-rays, which hardly see H and put it too near the atom that it is bonded to.", "Measured: volume 8.26 Å³/atom (diffraction)."], "notes_on_the_results": {"notes": ["DFT reaches this structure both by itself and after a learned potential has taken the relaxation's first steps. No distortion of lower symmetry was looked for, except any that an order of spins or orbitals brings, so the crystal may be unstable against one.", "Its volume ends 9% smaller than in the measured structure from which it began. The calculation leaves out thermal and zero-point expansion.", "The strongest bonds, judged by their lengths, form separate C₁₂H₂₂N₄ groups, and the shortest contact between those is H–H at 2.01 Å. Between atoms other than H it is C–N at 3.42 Å.", "No moments survive from a start with parallel spins.", "The band gap is direct, at the zone-boundary point k = (0.5, 0, 0.5). Here k is in the reciprocal axes of the conventional cell."]}, "run_times": {"relaxation_and_ground_state": ["The learned potential PET-MAD, first guess at the structure, which DFT may not use (38 atoms): 17 s on 4 vCPUs (Intel Xeon).", "r²SCAN+rVV10 single point, 2 runs (38 atoms, 32 k-points, spin-polarised): 6 to 8 s each on 16 vCPUs (AMD EPYC).", "r²SCAN+rVV10 relaxation, 4 runs (38 atoms): from 10 s (24 k-points, 8 steps) to 15 s (32 k-points, 15 steps) on 16 vCPUs (AMD EPYC), summing to 48 s.", "r²SCAN+rVV10 single point with band energies, 2 runs (38 atoms, 32 k-points): 5 s (bands at 15 k-points) and 8 s (bands at 101 k-points) on 16 vCPUs (AMD EPYC).", "Together these used 21 vCPU-minutes."]}}